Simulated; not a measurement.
{"formula": "K4(O2)Br3", "space_group": "C2/c", "property": "band gap", "method": {"name": "HSE06, without phonons or spin–orbit coupling", "program": "dft", "known_error": "We have no test on such magnets, and in our tests on 44 magnetic insulators of 3d metals HSE06 missed the measured gap by 0.7 eV on average."}, "notes": ["Coordinates of k are in the reciprocal axes of the conventional cell.", "The remaining notes are on the crystal's structure and ground state.", "r²SCAN+rVV10 can choose the wrong magnetic order, or give one to a crystal that really has none."], "caution": "The crystal's structure or ground state is in some doubt; see the notes after the results.", "values": {"band_gap_eV": 2.81, "gap_type": "direct", "valence_top_at": "zone-boundary point k = (1, 0, 0)", "conduction_bottom_at": "zone-boundary point k = (1, 0, 0)", "least_direct_gap_eV": 2.81, "sizes_of_the_largest_moments_within_atomic_spheres_μB": {"O": 0.31}}, "structure": {"cell": {"a": 15.347, "b": 8.646, "c": 8.018, "beta": 92.75}, "sites": [["K", "8f", 0.0564, 0.2239, 0.0159], ["K", "8f", 0.2223, 0.427, 0.2812], ["O", "8f", 0.2223, 0.2955, 0.9563], ["Br", "4e", 0, 0.5151, 0.25], ["Br", "8f", 0.1322, 0.1122, 0.4053]], "relaxed_in": "r²SCAN+rVV10", "starting_structure": "a calculated one from the Alexandria database"}, "ground_state": {"method": "r²SCAN+rVV10", "program": "dft", "energy_above_hull_meV_per_atom": 53, "band_gap_eV": 1.05, "magnetic_order": "ferromagnetic", "kind_of_order_is_decided_in_this_method": false}, "notes_on_the_results": {"notes": ["Both edges belong to the minority spin.", "The conduction bands are as low at the zone-boundary point k = (0.5, 0.5, −0.5), to within 0.01 eV.", "The remaining notes are on the crystal's structure and ground state.", "The magnetic order is undecided, since the lowest states are too close to rank with confidence."]}, "run_times": {"this_property": ["HSE06 single point with band energies (18 atoms, 18 k-points, bands at 4 k-points, spin-polarised): 30 s on 16 vCPUs (AMD EPYC)."]}}